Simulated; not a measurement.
{"formula": "CdAl4Sb4S", "space_group": "R3m", "property": "point defect", "of": {"defect": "interstitial H"}, "method": {"name": "HSE06 supercell at one k-point, with the atoms held where r²SCAN+rVV10 left them after a search in PBEsol, and corrected for its size", "program": "VASP 6.6.1, with our DFT code for the band gap and the permittivities, and pydefect 0.10.1 for the correction", "known_error": "Hydrogen's levels were 0.09 eV from measured ones on average in eight semiconductors."}, "notes": ["Charges from +1 to −1 were calculated, in a supercell of 70 atoms whose images lie 11.4 Å apart. There, at one mean-value k-point, away from Γ, VASP relaxed eleven defect structures with PBEsol, and then, with r²SCAN+rVV10, the best at each charge that the defect held. A relaxation stops, often at its first step in the second functional, once it is predicted to gain under 4 meV more in the first or 8 meV in the second, and that gain is counted. One that runs out of steps may have up to 50 meV left. The size correction (after Kumagai and Oba) uses a static permittivity of 11.3.", "Only its likeliest places were calculated, so a lower one may have been missed. Only the nearest neighbours are listed, so longer bonds may be left out.", "The remaining notes are on the crystal's structure and ground state.", "Without spin–orbit coupling, a narrow gap in r²SCAN+rVV10 of a compound of Sb, Te, Hg or Tl can be too wide as well as too narrow.", "With spin–orbit coupling a gap in r²SCAN+rVV10 is usually too narrow, so it needn't be nearer the real one than the gap without."], "structure": {"cell": {"a": 4.325, "c": 52.529}, "sites": [["Cd", "3a", 0, 0, 0], ["Al", "3a", 0, 0, 0.1961], ["Al", "3a", 0, 0, 0.3936], ["Al", "3a", 0, 0, 0.5973], ["Al", "3a", 0, 0, 0.7948], ["Sb", "3a", 0, 0, 0.1452], ["Sb", "3a", 0, 0, 0.5465], ["Sb", "3a", 0, 0, 0.744], ["Sb", "3a", 0, 0, 0.9475], ["S", "3a", 0, 0, 0.3504]], "relaxed_in": "r²SCAN+rVV10", "starting_structure": "a calculated one, made by putting other elements into a structure from the Materials Project or the Crystallography Open Database and relaxing it with the learned potential PET-OMat"}, "values": {"host_band_gap_eV": 1.34, "stable_charges": [1, -1], "transition_levels": [{"charges": "+1/-1", "above_valence_band_eV": 0.62, "below_conduction_band_eV": 0.73}]}, "ground_state": {"method": "r²SCAN+rVV10", "program": "our DFT code", "energy_above_hull_meV_per_atom": 16, "magnetic_order": "none"}, "notes_on_the_results": {"notes": ["VASP then ran HSE06 on three of the defect's structures and on the perfect cell, with the atoms held. Those are the states that were stable in r²SCAN or might become so, and the hybrid hasn't tested any other charge. The valence-band top is the perfect cell's highest level, moved by r²SCAN's step from its k-point to the true top, and the gap of 1.3 eV is HSE06's by our DFT code. These values leave out spin–orbit coupling, which narrows the ground state's gap by 0.20 eV.", "As the Fermi level rises through the gap, the defect's charge goes from +1 to −1. (+1/−1) lies 0.62 eV above the valence-band top and 0.73 eV below the conduction-band bottom. It takes more than one electron at once (negative U), and there the charge 0 lies 0.57 eV higher by a hydrogen-like estimate.", "Counting from the valence-band top, the study from r²SCAN+rVV10's energies, in the same gap, has (+1/−1) at 0.48 eV.", "At a charge of +1, it has 1 Al at 1.77 Å and 1 Sb at 1.78 Å. At a charge of −1, it has 1 Al at 1.75 Å and 1 Cd at 1.97 Å."]}, "run_times": {"this_property": ["Our DFT code, r²SCAN single point, 2 runs (10 atoms): 10 s (49 k-points) and 15 s (169 k-points) on 4 vCPUs (AMD EPYC).", "Our DFT code, r²SCAN single point with band energies, 2 runs (10 atoms, 49 k-points): 8 s (bands at 3 k-points) and 13 s (bands at 28 k-points) on 4 vCPUs (AMD EPYC).", "Our DFT code, HSE06 single point (10 atoms, 64 k-points): 55 s on 16 vCPUs (Intel Xeon).", "Our DFT code, r²SCAN single point with band energies (10 atoms, 100 k-points, bands at 4 k-points): 16 s on 4 vCPUs (Intel Xeon Platinum 8124M).", "Our DFT code, r²SCAN DFPT Γ-point phonons, permittivity and Born charges with their ground state (10 atoms, 100 k-points, 200-point k-mesh for the density and further k-points of its own for the field's response): 5.7 min on 4 vCPUs (Intel Xeon 6975P-C).", "pydefect, finite-size charge corrections, 13 runs: 2 to 4 s each on 4 vCPUs, summing to 34 s.", "Its runs, timed or not, include those on the perfect crystal, and the semilocal search for the defect's structures."]}}